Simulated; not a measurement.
{"formula": "Ca3Pd3Zn", "space_group": "Cmcm", "property": "optical response and colour of a metal", "method": {"name": "r²SCAN", "program": "dft", "known_error": "In our tests on 21 metals, its reflectance near 633 nm missed the measured one by 4 percentage points in the median, but by 19 to 28 in copper, TiN and AuAl₂, and in an earlier test by 38 in VN."}, "notes": ["The spectrum is that of independent particles, without local fields or spin–orbit coupling. The free electrons' damping isn't calculated, but taken as 0.1 eV. The transitions between bands are smeared by 0.1 eV, and their lifetimes, which would smooth peaks and dips, are left out.", "A reflectance is a flat surface's at normal incidence, and the colour is that of its mirror reflection in daylight. They and ε are means over polarisations. The film is free-standing and has that mean ε, and the sunlight is AM1.5G. The sphere is far smaller than the wavelength, and a value for a range is a mean over photon energy.", "The lowest plasmon is taken as the first energy at which ε₁ rises through zero with an ε₂ under 2, or under 5 if that zero is sharp. The strongest peak of energy loss can lie far higher. Over 8 eV ε₁ often grazes zero, so the plasmon can be many eV wide, and another zero could have counted. Its energy hasn't been tested against measurement."], "structure": {"cell": {"a": 4.212, "b": 10.523, "c": 13.888}, "sites": [["Ca", "4c", 0, 0.0126, 0.25], ["Ca", "8f", 0, 0.2916, 0.1042], ["Pd", "4c", 0, 0.7202, 0.25], ["Pd", "8f", 0, 0.4218, 0.586], ["Zn", "4a", 0, 0, 0]], "relaxed_in": "r²SCAN", "starting_structure": "a calculated one from the Alexandria database"}, "values": {"unscreened_plasma_energy_of_free_electrons_eV": 3.76, "least_unscreened_plasma_energy_over_polarisations_eV": 3.4, "polarisation_of_plasmon_and_onset": "along a", "lowest_plasmon_eV": 9.47, "interband_onset_eV": null, "reflectance_percent": {"450 nm": 42, "550 nm": 51, "633 nm": 59, "650 nm": 61}, "permittivity_at_633_nm": {"ε1": -6.0, "ε2": 8.3}, "interband_ε2": {"0.5 eV": 61, "0.75 eV": 51, "1 eV": 41, "1.25 eV": 23, "1.5 eV": 14, "2 eV": 8.1, "3 eV": 6.1, "5 eV": 4.3}, "plasmonic_quality_−ε1/ε2_at_633_nm": 0.72, "colour_CIELAB": {"L*": 77, "a*": 2, "b*": 9, "C*": 9}, "sunlight_absorbed_by_an_opaque_piece_percent": 37, "daylight_through_a_10_nm_film_percent": 45, "width_of_hyperbolic_range_eV": 0.0, "absorption_of_a_small_sphere_in_water_um2_per_um3": {"400 to 700 nm": 33, "700 to 1350 nm": 5.7}, "mean_interband_ε2_from_800_to_2500_nm": 37}, "ground_state": {"method": "r²SCAN", "program": "dft", "energy_above_hull_meV_per_atom": 2, "magnetic_order": "none"}, "notes_on_the_results": {"notes": ["The free electrons' plasma energy is 3.76 eV (4.3 along a, 3.5 along b and 3.4 along c). The plasmon is given for light polarised along a, where the crystal conducts best. That polarisation's ε₁ first rises through zero at 7.64 eV, but with an ε₂ of 2.1 that is too damped to count as a plasmon. With such a loss a zero counts only if its width is under a fifth of its energy, and this one's width is 6.61 eV. The lowest zero that is sharp, or has little loss, is the plasmon at 9.47 eV.", "For light polarised along a, the ε₂ of the transitions between bands is already over 1 at 0.3 eV, the lowest energy that is looked at, so no onset is given. A clear window, in which it stays under 1 just above the plasmon, is looked for only where the plasmon lies under 5 eV.", "At 633 nm, by axis, ε is −4.6 + 9.7i along a, −4.2 + 8.1i along b and −9.2 + 7.2i along c. Depending on the polarisation, it reflects 54% along a, 53% along b and 70% along c, a contrast of 17 points.", "The absorption of a small sphere of it in water has no strong, clear peak between 0.5 and 5 eV, but rises to 104 μm² per μm³ by 5 eV. The sphere's plasmon needs ε₁ near −3.5 and a small ε₂.", "From 3.02 eV to 4.45 eV, ε₁ is negative for one polarisation and positive for another, and that is the widest of several such stretches. But to count as hyperbolic it has to be larger in size than ε₂ in both, and no such range is 0.05 eV wide. Within that stretch it comes nearest at 3.32 eV, where ε is −1.6 + 5.7i along a, 1.6 + 6.0i along b and −0.66 + 6.0i along c."]}, "run_times": {"this_property": ["r²SCAN single point with independent-particle optics (14 atoms, 192 k-points, 245 bands, k·p interpolation between the k-points): 4.8 min on 4 vCPUs (AMD EPYC)."]}}